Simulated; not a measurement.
{"formula": "RhPt3B2", "space_group": "C2/m", "property": "optical response and colour of a metal", "method": {"name": "r²SCAN", "program": "dft", "known_error": "In our tests on 21 metals, its reflectance near 633 nm missed the measured one by 4 percentage points in the median, but by 19 to 28 in copper, TiN and AuAl₂, and in an earlier test by 38 in VN."}, "notes": ["The spectrum is that of independent particles, without local fields or spin–orbit coupling. The free electrons' damping isn't calculated, but taken as 0.1 eV. The transitions between bands are smeared by 0.1 eV, and their lifetimes, which would smooth peaks and dips, are left out.", "A reflectance is a flat surface's at normal incidence, and the colour is that of its mirror reflection in daylight. They and ε are means over polarisations. The film is free-standing and has that mean ε, and the sunlight is AM1.5G. The sphere is far smaller than the wavelength, and a value for a range is a mean over photon energy.", "The lowest plasmon is taken as the first energy at which ε₁ rises through zero with an ε₂ under 2, or under 5 if that zero is sharp. The strongest peak of energy loss can lie far higher. Over 8 eV ε₁ often grazes zero, so the plasmon can be many eV wide, and another zero could have counted. Its energy hasn't been tested against measurement."], "caution": "The crystal's structure or ground state is in some doubt; see the notes after the results.", "values": {"unscreened_plasma_energy_of_free_electrons_eV": 5.61, "least_unscreened_plasma_energy_over_polarisations_eV": 5.12, "polarisation_of_plasmon_and_onset": "in the direction in which the crystal conducts best", "lowest_plasmon_eV": 21.26, "interband_onset_eV": null, "reflectance_percent": {"450 nm": 45, "550 nm": 48, "633 nm": 51, "650 nm": 52}, "permittivity_at_633_nm": {"ε1": -0.76, "ε2": 17}, "interband_ε2": {"0.5 eV": 61, "0.75 eV": 26, "1 eV": 16, "1.25 eV": 15, "1.5 eV": 20, "2 eV": 16, "3 eV": 15, "5 eV": 9.5}, "plasmonic_quality_−ε1/ε2_at_633_nm": 0.05, "colour_CIELAB": {"L*": 75, "a*": 1, "b*": 3, "C*": 4}, "sunlight_absorbed_by_an_opaque_piece_percent": 41, "daylight_through_a_10_nm_film_percent": 28, "width_of_hyperbolic_range_eV": 0.0, "absorption_of_a_small_sphere_in_water_um2_per_um3": {"400 to 700 nm": 16, "700 to 1350 nm": 6.6}, "mean_interband_ε2_from_800_to_2500_nm": 23}, "structure": {"cell": {"a": 12.514, "b": 3.336, "c": 8.115, "beta": 115.38}, "sites": [["Rh", "4i", 0.0672, 0, 0.1869], ["Pt", "4i", 0.183, 0, 0.5581], ["Pt", "4i", 0.3049, 0, 0.9275], ["Pt", "4i", 0.4389, 0, 0.3066], ["B", "4i", 0.1136, 0, 0.9], ["B", "4i", 0.3735, 0, 0.6372]], "relaxed_in": "r²SCAN", "starting_structure": "a calculated one from the Alexandria database"}, "ground_state": {"method": "r²SCAN", "program": "dft", "energy_above_hull_meV_per_atom": 31, "magnetic_order": "none"}, "notes_on_the_results": {"notes": ["The free electrons' plasma energy is 5.61 eV (5.9 at 23° from a, 5.8 along b and 5.1 at 49° from c). The plasmon is given for light polarised in the direction in which the crystal conducts best. That polarisation's ε₁ first rises through zero at 2.08 eV, but with an ε₂ of 13 that is too damped to count as a plasmon. The lowest zero that is sharp, or has little loss, is the plasmon at 21.26 eV.", "Up to 8 eV, the mean ε₂ of the transitions between bands has a local peak of 20 at 1.6 eV. For light polarised in the direction in which the crystal conducts best, the ε₂ of the transitions between bands is already over 1 at 0.3 eV, the lowest energy that is looked at, so no onset is given. A clear window, in which it stays under 1 just above the plasmon, is looked for only where the plasmon lies under 5 eV.", "At 633 nm, depending on the polarisation, the reflectance runs from 48 to 53%, a contrast of 6 points by the unrounded values.", "The absorption of a small sphere of it in water has no strong, clear peak between 0.5 and 5 eV, but rises to 48 μm² per μm³ by 5 eV. The sphere's plasmon needs ε₁ near −3.5 and a small ε₂.", "From 4.35 eV to 5.65 eV, ε₁ is negative for one polarisation and positive for another, and that is the widest of several such stretches. But to count as hyperbolic it has to be larger in size than ε₂ in both, and no such range is 0.05 eV wide. Within that stretch it comes nearest at 5.20 eV, where ε is −1.2 + 8.8i along b and 1.8 + 8.4i at 15° from c.", "The remaining notes are on the crystal's structure and ground state.", "Started from a learned potential's guess instead, DFT relaxes the crystal into another form, with space group C2/m and 12.93 Å³ per atom, which is 16 meV per atom lower, and which the energy above the hull doesn't count.", "Another structure of this formula, one from OQMD in space group Pm, lies 7 meV per atom below the crystal."]}, "run_times": {"this_property": ["r²SCAN single point with independent-particle optics (12 atoms, 432 k-points, 216-point k-mesh for the optics, 168 bands, k·p interpolation between the k-points): 38 s on 16 vCPUs (AMD EPYC)."]}}